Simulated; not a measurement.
{"formula": "SiSe", "space_group": "Imma", "property": "spin–orbit splittings at the band edges", "method": {"name": "r²SCAN with spin–orbit coupling", "program": "dft", "known_error": "In our tests on 11 semiconductors with no atom heavier than tellurium, r²SCAN's split-off energies were typically 5% under the measured ones (in Carrier and Wei, arXiv:cond-mat/0403409), while its gaps are usually too narrow, and its spin splittings have had only one test against measurement (Sakano et al., arXiv:1205.3005)."}, "notes": ["The bands, and so the gap, were made self-consistent with spin–orbit coupling, with no atom moved.", "The crystal has an inversion, which with time reversal keeps every level twofold, so no band's spins are split.", "Coordinates of k are in the reciprocal axes of the conventional cell."], "caution": "The crystal's structure or ground state is in some doubt; see the notes after the results.", "structure": {"cell": {"a": 3.503, "b": 3.964, "c": 15.145}, "sites": [["Si", "4e", 0, 0.25, 0.0426], ["Se", "4e", 0, 0.25, 0.3592]], "relaxed_in": "r²SCAN+rVV10", "starting_structure": "a calculated one from the Alexandria database"}, "values": {"r²SCAN_gap_without_the_coupling_eV": 0.24, "r²SCAN_gap_with_the_coupling_eV": 0.24, "valence_top_at": "Γ", "conduction_bottom_at": "zone-boundary point k = (0, 0, 1)", "valence_spin_splitting_meV": 0, "valence_spin_splitting_coefficient_α_eV_Å": 0, "conduction_spin_splitting_meV": 0, "conduction_spin_splitting_coefficient_α_eV_Å": 0}, "ground_state": {"method": "r²SCAN+rVV10", "program": "dft", "energy_above_hull_meV_per_atom": 66, "magnetic_order": "none"}, "notes_on_the_results": {"notes": ["Without the coupling, neither edge is a threefold level that lies clear of the other bands, so no split-off energy is given.", "The remaining notes are on the crystal's structure and ground state.", "In r²SCAN+rVV10, a gap as narrow as this crystal's is often half the real one, or less."]}, "run_times": {"this_property": ["r²SCAN single point, 2 runs (4 atoms): 4 s (100 k-points) and 8 s (384 k-points) on 4 vCPUs (AMD EPYC).", "r²SCAN single point with band energies, 2 runs (4 atoms, 243 k-points): 6 s (bands at 15 k-points) and 12 s (bands at 220 k-points) on 4 vCPUs (AMD EPYC).", "r²SCAN+SOC single point with band energies (4 atoms, 128 k-points, with a search for the band edges over many further k-points): 6 s on 16 vCPUs (AMD EPYC).", "Together these used 3.6 vCPU-minutes."]}}